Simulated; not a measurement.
{"formula": "WB3", "space_group": "R-3m", "property": "pair of antisites", "of": {"defect": "B and W on each other's sites", "ends_as": "another defect, in which an exchanged atom lies far from the site that it was given", "charge": 0}, "method": {"name": "r²SCAN supercell, relaxed in a fixed cell", "program": "dft", "known_error": "It wasn't checked against measurement; in our tests larger cells changed it by up to 0.52 eV, and may change it by more where the two atoms aren't neighbours or leave their sites."}, "notes": ["Two nearby atoms of unlike elements, from among B and W, were exchanged in a supercell of 96 atoms that repeats every 9.4 Å, and all atoms were relaxed in the fixed cell.", "The values leave out spin–orbit coupling."], "caution": "Some of these results are doubtful; see the notes after them.", "values": {"energy_to_exchange_two_nearby_atoms_eV": 5.59}, "structure": {"cell": {"a": 5.197, "c": 9.378}, "sites": [["W", "6c", 0, 0, 0.166], ["B", "18f", 0.3351, 0, 0]], "relaxed_in": "r²SCAN", "starting_structure": "a calculated one from the Open Quantum Materials Database"}, "ground_state": {"method": "r²SCAN", "program": "dft", "energy_above_hull_meV_per_atom": 0, "magnetic_order": "none"}, "notes_on_the_results": {"notes": ["The cheapest pair that stays exchanged is B–W (3.81 Å), whose exchange takes 5.59 eV.", "The exchanged W ends 2.3 Å and the exchanged B ends 1.4 Å from the site that it was given, so the energy is that of what the swap turns into, and not of a plain pair of antisites. The distances that shorten by 0.4 Å or more, to under 3.6 Å, are 1 W–W from 3.79 to 2.99 Å, 2 W–W from 4.84 to 3.05 Å, 2 B–W from 2.99 to 2.37 Å, 2 B–W from 3.57 to 2.37 Å, 2 B–W from 4.33 to 2.40 Å, 1 B–W from 3.13 to 2.37 Å and 16 more, which may include new bonds. In all, 1 B and 1 W move by 1.4 to 2.3 Å.", "The final run's finer k-points raised the swap's energy by 0.09 eV, which is included. A learned potential (PET-OMat) gave DFT its first guess. It also pushed the atoms around this pair to look for other minima, and the lowest that it reached in that way led DFT to the form that counts. Also relaxed: B–W (3.81 Å) from its first guess, 0.24 eV higher. That comparison is only on the relaxation's coarser k-points. B–W (2.33 Å) doesn't count, since on relaxing one of the two atoms goes back to its own site. A further pair was relaxed only with that potential, which puts B–W (3.79 Å) higher, though it can misrank them."]}, "run_times": {"this_property": ["The learned potential PET-OMat, relaxations of a supercell with an antisite pair, 2 runs (96 atoms): 67 s (1 defect position) and 77 s (2 defect positions) on 16 vCPUs (AMD EPYC).", "r²SCAN relaxation in a fixed cell, 4 runs (96 atoms, 3×3×3 k-mesh): from 59 s (5 steps) to 3.5 min (15 steps) on 16 vCPUs (AMD EPYC), summing to 6.8 min.", "r²SCAN single point, 7 runs (96 atoms): from 93 s (3×3×3 k-mesh, spin-polarised) to 3.8 min (180 k-points) on 16 vCPUs (AMD EPYC), summing to 14 min.", "r²SCAN single point, 2 runs (8 atoms): 6 s (324 k-points) and 13 s (2,160 k-points) on 4 vCPUs (AMD EPYC).", "Together these used 6.2 vCPU-hours.", "Its runs, timed or not, include those on the perfect crystal."]}}